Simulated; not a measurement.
{"formula": "Li6Zr2O7", "space_group": "C2/c", "property": "band gap", "method": {"name": "HSE06, without phonons or spin–orbit coupling, but for the values that name the coupling", "program": "dft"}, "notes": ["Coordinates of k are in the reciprocal axes of the conventional cell."], "structure": {"cell": {"a": 10.418, "b": 5.979, "c": 10.198, "beta": 100.21}, "sites": [["Li", "8f", 0.0599, 0.1441, 0.0841], ["Li", "8f", 0.0671, 0.3995, 0.6015], ["Li", "8f", 0.2064, 0.1286, 0.8956], ["Zr", "8f", 0.1834, 0.3791, 0.3645], ["O", "4e", 0, 0.3428, 0.25], ["O", "8f", 0.1214, 0.3772, 0.9785], ["O", "8f", 0.1326, 0.1311, 0.5023], ["O", "8f", 0.2543, 0.1131, 0.2574]], "relaxed_in": "r²SCAN", "starting_structure": "a measured one from the Crystallography Open Database"}, "values": {"band_gap_eV": 5.71, "gap_type": "indirect", "valence_top_at": "Γ", "conduction_bottom_at": "zone-boundary point k = (0, 0, 0.5)", "least_direct_gap_eV": 5.75, "least_direct_gap_at": "Γ", "band_gap_with_spin_orbit_eV": 5.71}, "ground_state": {"method": "r²SCAN", "program": "dft", "energy_above_hull_meV_per_atom": 0, "band_gap_eV": 4.63, "magnetic_order": "none"}, "notes_on_the_results": {"notes": ["Spin–orbit coupling doesn't change the gap in r²SCAN on this structure, and so is taken not to change HSE06's."], "on_the_method": {"known_error": "In our tests on crystals other than halides to which it gave 4 to 6 eV, HSE06 missed 14 measured band gaps by 0.4 eV on average, nearly always too narrow, and 28 edges of absorption by as much, either way."}}, "run_times": {"this_property": ["HSE06 single point with band energies (30 atoms, 24 k-points, bands at 4 k-points): 26 s on 16 vCPUs (AMD EPYC).", "r²SCAN+SOC single point with band energies (30 atoms, 36 k-points, with a search for the band edges over many further k-points): 23 s on 16 vCPUs (AMD EPYC).", "Together these used 13 vCPU-minutes.", "Of these, the runs added for a study of the band edges with spin–orbit coupling (methods run: r²SCAN+SOC) used 6.1 vCPU-minutes.", "A calculation may also rest on runs that weren't added for it."]}}